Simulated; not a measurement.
{"material": "ErAs on Ge(110)", "family": "metallic compounds on silicon and germanium", "design": {"semiconductor": "Ge", "face": "(110)", "contact": "ErAs"}, "name": "ErAs on Ge(110)", "semiconductor": "Ge", "semiconductor_face": "(110)", "contact": "ErAs", "contact_structure": "rock salt", "contact_space_group": "Fm-3m", "spin": "none, so any magnetic order is left out", "terminating_element": null, "segregated_element": null, "method": "Periodic cells of alternating semiconductor and contact, each with two interfaces and its own orientation of the contact, which takes the strain. The learned potential PET-MAD chose each cell's endings and arrangement. Our DFT code then relaxed all but the semiconductor's middle in r²SCAN (PAW, 480 eV). A barrier joins r²SCAN's Fermi level to the bulk's HSE06 band edges through the electrostatic potential in that middle, with spin–orbit coupling in the valence edge. It and the interface energy are means of the cell's two interfaces. The interface energy is against the bulk semiconductor and the strained contact, whose strain energy is the learned potential's, at the chemical potentials given, and against the pure element for any added atoms. A relaxation has settled once its forces are under 0.12 eV/Å and the next step promises under 0.03 eV, or once they are under 0.35 eV/Å and two steps have gained under 0.03 eV.", "check_against_measurements": {"summary": "This method failed its comparison with measurements on such contacts. Against published barriers of 12 compound contacts on Si and Ge, half of them sputtered nitrides and most with one reading, it was 0.30 eV off (root mean square). The difference between two contacts was 0.36 eV off, which is worse than the 0.26 eV of predicting none, and had the right sign in only 7 of 18 pairs that differ by 0.2 eV or more. Three of the nitrides, including the worst miss, had an amorphous layer at the interface, which the calculation lacks, but it fails without them too. SiGe and interface energies are unchecked. So these values are this method's, and aren't known to be a real contact's.", "properties": {}}, "known_limit": "In the comparison with measurements, six of the seven contacts on Ge whose electron barriers were calculated under 0.35 eV measure 0.49 to 0.60 eV. So a low calculated electron barrier on Ge, or a high one for holes, is probably not a real contact's. Where our DFT code holds a lanthanide's 4f shell in the core, it uses pslibrary's PAW files with an added f projector. That projector was set by agreement with VASP, so a repeat in VASP isn't wholly independent.", "notes": ["arsenic's chemical potential is against its layers as r²SCAN relaxed them, which lie much further apart than in grey arsenic", "the 4f electrons of Er are held in the core, as for a trivalent atom", "every interface is clean and at 0 K; the search lets the outer 3 to 4 Å of each crystal mix, which for a reactive metal can take up most or all of the contact, as that may be only 11 Å thick", "the search is short and can miss the lowest arrangement, and the barriers have no image lowering or band bending", "the k-mesh is shifted to leave out the zone's centre, so states at a band's very edge aren't sampled; a negative barrier means that the Fermi level lies in the band, and its size is rough", "VASP supplied the band edges' small steps from the k-mesh to the true extrema, and the spin–orbit shift", "the learned potential was given Y in place of Er"], "caution": "Some of these results are doubtful; see the notes after them.", "electron_barrier_eV": 0.5, "hole_barrier_eV": 0.16, "hse06_band_gap_eV": 0.65, "interface_energy_J_per_m2": 0.88, "values_are": "means over the cells", "cells_without_a_result": 0, "barrier_standard_error_eV": 0.13, "barrier_standard_error_is": "from the difference between a cell's two interfaces", "chemical_potentials_against_the_elements_eV": {"Ge": 0.0, "Er": -1.8, "As": -1.8}, "cells": [{"contact_face": "(110)", "contact_strains_percent": [-1.2, -1.2], "area_angstrom2": 45.6, "formula": "As10Er16Ge49", "electron_barrier_eV": 0.43, "hole_barrier_eV": 0.22, "interface_energy_J_per_m2": 0.67, "rough_electron_barriers_at_the_semiconductors_upper_and_lower_faces_from_the_field_in_its_middle_eV": [0.3, 0.56], "depth_of_the_deepest_atom_whose_bonding_differs_from_the_bulks_angstrom": 3.9, "k_mesh": [4, 4, 1], "largest_force_eV_per_angstrom": 0.037, "relaxation_settled": true, "thickest_mixed_layer_angstrom": 2.0, "contact_atoms": 26, "contact_atoms_over_3.6_angstrom_from_the_semiconductors": 16, "structure_from_the_learned_potential": {"lattice_angstrom": [[4.013, 5.676, 0.0], [-4.013, 5.676, 0.0], [-1.508, 1.832, 37.738]], "species": ["As", "As", "Er", "Er", "Er", "Er", "Ge", "Ge", "Ge", "Ge", "Ge", "Ge", "Ge", "Ge", "Ge", "Ge", "Ge", "Ge", "Ge", "Ge", "Ge", "Ge", "Ge", "Ge", "Ge", "Ge", "Ge", "Ge", "Ge", "Ge", "Ge", "Ge", "Ge", "Ge", "Ge", "Ge", "Ge", "Ge", "Ge", "Ge", "Ge", "Ge", "Ge", "Ge", "Ge", "Ge", "Ge", "Ge", "Ge", "Ge", "Ge", "Ge", "Ge", "Er", "Er", "Ge", "Ge", "Er", "Er", "Er", "Er", "As", "As", "Er", "Er", "As", "As", "Er", "Er", "As", "As", "Er", "Er", "As", "As"], "cartesian_positions_angstrom": [[-0.099, 11.115, -14.552], [-0.121, 5.432, -14.562], [-0.14, 2.593, -14.56], [-0.124, 8.262, -14.475], [1.887, 5.435, -12.562], [-2.087, 5.446, -12.494], [1.668, 2.616, -12.314], [2.026, 8.29, -12.201], [-0.18, 9.032, -11.295], [0.03, 5.53, -10.228], [-1.756, 7.275, -10.074], [-3.934, 5.63, -10.066], [2.043, 7.062, -10.022], [-0.024, 4.3, -8.092], [0.008, 9.949, -8.021], [-2.001, 2.835, -8.03], [1.988, 2.881, -8.001], [-2.007, 7.095, -6.02], [2.007, 7.095, -6.02], [-4.013, 5.676, -6.02], [0.0, 5.676, -6.02], [0.0, 9.932, -4.013], [0.0, 4.257, -4.013], [-2.007, 8.514, -4.013], [-2.007, 2.838, -4.013], [-2.007, 7.095, -2.007], [2.007, 7.095, -2.007], [-4.013, 5.676, -2.007], [0.0, 5.676, -2.007], [0.0, 9.932, 0.0], [0.0, 4.257, 0.0], [-2.007, 8.514, 0.0], [-2.007, 2.838, 0.0], [-2.007, 7.095, 2.007], [2.007, 7.095, 2.007], [-4.013, 5.676, 2.007], [0.0, 5.676, 2.007], [0.0, 9.932, 4.013], [0.0, 4.257, 4.013], [-2.007, 8.514, 4.013], [-2.007, 2.838, 4.013], [-2.007, 7.095, 6.02], [2.007, 7.095, 6.02], [-4.013, 5.676, 6.02], [0.0, 5.676, 6.02], [-0.152, 10.004, 8.085], [-0.152, 4.329, 8.086], [1.704, 8.391, 8.148], [1.705, 2.716, 8.148], [0.406, 6.48, 9.314], [0.405, 0.805, 9.314], [2.452, 7.39, 10.517], [-1.561, 7.39, 10.516], [2.347, 4.524, 10.742], [-1.667, 4.524, 10.741], [0.359, 10.084, 12.721], [0.358, 4.409, 12.721], [0.395, 1.576, 12.803], [0.395, 7.252, 12.802], [-1.637, 4.427, 14.821], [2.377, 4.427, 14.821], [-1.622, 7.266, 14.87], [2.392, 7.266, 14.87], [0.381, 7.266, 16.942], [0.382, 1.59, 16.943], [0.375, 10.104, 16.962], [0.374, 4.428, 16.96], [-1.629, 4.427, 19.029], [2.381, 4.426, 19.029], [-1.625, 7.266, 19.04], [2.386, 7.267, 19.036], [0.386, 7.265, 21.107], [0.378, 1.591, 21.103], [0.36, 10.106, 21.142], [0.386, 4.43, 21.149]]}, "structure_relaxed_in_r2scan": {"lattice_angstrom": [[4.013, 5.676, 0.0], [-4.013, 5.676, 0.0], [-1.569, 1.844, 37.351]], "species": ["As", "As", "Er", "Er", "Er", "Er", "Ge", "Ge", "Ge", "Ge", "Ge", "Ge", "Ge", "Ge", "Ge", "Ge", "Ge", "Ge", "Ge", "Ge", "Ge", "Ge", "Ge", "Ge", "Ge", "Ge", "Ge", "Ge", "Ge", "Ge", "Ge", "Ge", "Ge", "Ge", "Ge", "Ge", "Ge", "Ge", "Ge", "Ge", "Ge", "Ge", "Ge", "Ge", "Ge", "Ge", "Ge", "Ge", "Ge", "Ge", "Ge", "Ge", "Ge", "Er", "Er", "Ge", "Ge", "Er", "Er", "Er", "Er", "As", "As", "Er", "Er", "As", "As", "Er", "Er", "As", "As", "Er", "Er", "As", "As"], "cartesian_positions_angstrom": [[-0.077, 11.11, -14.419], [-0.089, 5.412, -14.432], [-0.106, 2.588, -14.498], [-0.087, 8.261, -14.402], [1.89, 5.452, -12.48], [-2.054, 5.47, -12.422], [1.691, 2.638, -12.239], [2.048, 8.322, -12.154], [-0.148, 9.055, -11.262], [0.024, 5.548, -10.205], [-1.794, 7.253, -10.051], [-3.947, 5.605, -10.063], [2.026, 7.074, -9.992], [-0.031, 4.311, -8.072], [-0.018, 9.93, -8.027], [-2.005, 2.847, -8.011], [1.957, 2.875, -7.994], [-2.007, 7.095, -6.02], [2.007, 7.095, -6.02], [-4.013, 5.676, -6.02], [0.0, 5.676, -6.02], [0.0, 9.932, -4.013], [0.0, 4.257, -4.013], [-2.007, 8.514, -4.013], [-2.007, 2.838, -4.013], [-2.007, 7.095, -2.007], [2.007, 7.095, -2.007], [-4.013, 5.676, -2.007], [0.0, 5.676, -2.007], [0.0, 9.932, 0.0], [0.0, 4.257, 0.0], [-2.007, 8.514, 0.0], [-2.007, 2.838, 0.0], [-2.007, 7.095, 2.007], [2.007, 7.095, 2.007], [-4.013, 5.676, 2.007], [0.0, 5.676, 2.007], [0.0, 9.932, 4.013], [0.0, 4.257, 4.013], [-2.007, 8.514, 4.013], [-2.007, 2.838, 4.013], [-2.007, 7.095, 6.02], [2.007, 7.095, 6.02], [-4.013, 5.676, 6.02], [0.0, 5.676, 6.02], [-0.177, 10.006, 8.087], [-0.177, 4.33, 8.087], [1.628, 8.326, 8.172], [1.628, 2.65, 8.173], [0.344, 6.45, 9.278], [0.346, 0.774, 9.279], [2.396, 7.336, 10.488], [-1.617, 7.336, 10.49], [2.27, 4.467, 10.644], [-1.742, 4.467, 10.645], [0.278, 10.084, 12.612], [0.278, 4.408, 12.612], [0.364, 1.571, 12.752], [0.364, 7.247, 12.753], [-1.682, 4.427, 14.755], [2.332, 4.427, 14.755], [-1.659, 7.262, 14.74], [2.355, 7.262, 14.74], [0.348, 7.264, 16.803], [0.348, 1.587, 16.804], [0.335, 10.098, 16.802], [0.331, 4.423, 16.801], [-1.66, 4.421, 18.848], [2.349, 4.422, 18.84], [-1.658, 7.259, 18.851], [2.354, 7.259, 18.85], [0.354, 7.261, 20.874], [0.349, 1.59, 20.871], [0.32, 10.1, 20.91], [0.36, 4.425, 20.916]]}}, {"contact_face": "(110)", "contact_strains_percent": [-1.2, -1.2], "area_angstrom2": 68.3, "formula": "As15Er19Ge79", "electron_barrier_eV": 0.56, "hole_barrier_eV": 0.09, "interface_energy_J_per_m2": 1.09, "rough_electron_barriers_at_the_semiconductors_upper_and_lower_faces_from_the_field_in_its_middle_eV": [0.78, 0.35], "k_mesh": [4, 4, 1], "largest_force_eV_per_angstrom": 0.067, "relaxation_settled": true, "thickest_mixed_layer_angstrom": 0.0, "contact_atoms": 34, "contact_atoms_over_3.6_angstrom_from_the_semiconductors": 20, "structure_from_the_learned_potential": {"lattice_angstrom": [[4.013, 5.676, 0.0], [-8.027, 5.676, 0.0], [-2.817, 1.987, 38.496]], "species": ["As", "As", "As", "Er", "Er", "Er", "Er", "Er", "Ge", "Ge", "Ge", "Ge", "Ge", "Ge", "Ge", "Ge", "Ge", "Ge", "Ge", "Ge", "Ge", "Ge", "Ge", "Ge", "Ge", "Ge", "Ge", "Ge", "Ge", "Ge", "Ge", "Ge", "Ge", "Ge", "Ge", "Ge", "Ge", "Ge", "Ge", "Ge", "Ge", "Ge", "Ge", "Ge", "Ge", "Ge", "Ge", "Ge", "Ge", "Ge", "Ge", "Ge", "Ge", "Ge", "Ge", "Ge", "Ge", "Ge", "Ge", "Ge", "Ge", "Ge", "Ge", "Ge", "Ge", "Ge", "Ge", "Ge", "Ge", "Ge", "Ge", "Ge", "Ge", "Ge", "Ge", "Ge", "Ge", "Ge", "Ge", "Ge", "Ge", "Ge", "Ge", "Ge", "Ge", "Ge", "Ge", "Er", "Er", "As", "Er", "Er", "Er", "As", "As", "Er", "As", "Er", "As", "Er", "As", "Er", "As", "Er", "As", "Er", "As", "Er", "As", "Er", "As", "Er", "As"], "cartesian_positions_angstrom": [[-3.516, 10.938, -14.59], [-0.866, 3.461, -14.782], [-2.262, 7.354, -14.527], [-4.879, 6.287, -14.683], [0.472, 8.18, -14.676], [1.789, 4.386, -14.684], [-0.235, 1.574, -12.723], [-1.508, 5.303, -12.719], [1.115, 6.236, -12.649], [-5.668, 8.142, -12.461], [-4.269, 4.474, -12.282], [-2.055, 8.507, -12.21], [-4.064, 9.895, -12.217], [-2.477, 2.832, -11.658], [0.034, 5.537, -10.182], [-5.992, 7.226, -10.179], [-4.073, 5.671, -10.111], [-1.988, 7.06, -10.111], [-3.997, 11.382, -10.085], [1.919, 7.045, -9.777], [-6.028, 8.524, -8.063], [-0.003, 4.266, -8.049], [-4.023, 4.274, -8.052], [-1.997, 8.489, -8.077], [-3.997, 9.939, -8.069], [-2.004, 2.895, -7.914], [-2.007, 7.095, -6.02], [-6.02, 7.095, -6.02], [2.007, 7.095, -6.02], [-4.013, 5.676, -6.02], [-8.027, 5.676, -6.02], [0.0, 5.676, -6.02], [-4.013, 4.257, -4.013], [-4.013, 9.932, -4.013], [0.0, 4.257, -4.013], [-2.007, 8.514, -4.013], [-6.02, 8.514, -4.013], [-2.007, 2.838, -4.013], [-2.007, 7.095, -2.007], [-6.02, 7.095, -2.007], [2.007, 7.095, -2.007], [-4.013, 5.676, -2.007], [-8.027, 5.676, -2.007], [0.0, 5.676, -2.007], [-4.013, 4.257, 0.0], [-4.013, 9.932, 0.0], [0.0, 4.257, 0.0], [-2.007, 8.514, 0.0], [-6.02, 8.514, 0.0], [-2.007, 2.838, 0.0], [-2.007, 7.095, 2.007], [-6.02, 7.095, 2.007], [2.007, 7.095, 2.007], [-4.013, 5.676, 2.007], [-8.027, 5.676, 2.007], [0.0, 5.676, 2.007], [-4.013, 4.257, 4.013], [-4.013, 9.932, 4.013], [0.0, 4.257, 4.013], [-2.007, 8.514, 4.013], [-6.02, 8.514, 4.013], [-2.007, 2.838, 4.013], [-2.007, 7.095, 6.02], [-6.02, 7.095, 6.02], [2.007, 7.095, 6.02], [-4.013, 5.676, 6.02], [-8.027, 5.676, 6.02], [0.0, 5.676, 6.02], [-3.999, 9.894, 7.977], [1.987, 2.876, 7.975], [-4.014, 4.272, 8.053], [-2.013, 2.826, 8.051], [-0.022, 4.292, 8.092], [-1.987, 8.48, 8.089], [-4.006, 11.333, 9.94], [-6.028, 7.11, 9.933], [-4.024, 5.632, 10.117], [-2.002, 1.455, 10.11], [-0.011, 5.668, 10.19], [-2.015, 7.112, 10.189], [1.704, 2.779, 11.976], [-3.722, 9.98, 11.98], [-2.057, 2.729, 12.261], [-3.982, 4.36, 12.27], [-0.197, 4.369, 12.357], [-1.823, 8.385, 12.371], [-7.036, 6.381, 13.395], [-4.25, 7.122, 13.514], [2.216, 5.646, 13.51], [-5.036, 9.224, 15.447], [0.274, 2.584, 15.468], [-2.32, 10.192, 15.478], [-1.023, 6.389, 15.546], [1.586, 7.364, 15.593], [-3.63, 5.406, 15.599], [2.324, 5.418, 17.568], [-0.355, 4.486, 17.55], [-3.025, 3.544, 17.607], [-1.686, 8.285, 17.552], [-4.366, 7.359, 17.57], [-7.042, 6.389, 17.546], [-1.019, 6.382, 19.662], [-3.698, 5.454, 19.678], [-2.356, 10.181, 19.651], [-5.035, 9.233, 19.683], [0.315, 2.595, 19.649], [1.658, 7.311, 19.688], [-4.351, 7.337, 21.728], [-7.037, 6.396, 21.757], [2.322, 5.441, 21.758], [-0.346, 4.472, 21.744], [-3.035, 3.542, 21.732], [-1.691, 8.288, 21.73]]}, "structure_relaxed_in_r2scan": {"lattice_angstrom": [[4.013, 5.676, 0.0], [-8.027, 5.676, 0.0], [-2.821, 1.968, 38.28]], "species": ["As", "As", "As", "Er", "Er", "Er", "Er", "Er", "Ge", "Ge", "Ge", "Ge", "Ge", "Ge", "Ge", "Ge", "Ge", "Ge", "Ge", "Ge", "Ge", "Ge", "Ge", "Ge", "Ge", "Ge", "Ge", "Ge", "Ge", "Ge", "Ge", "Ge", "Ge", "Ge", "Ge", "Ge", "Ge", "Ge", "Ge", "Ge", "Ge", "Ge", "Ge", "Ge", "Ge", "Ge", "Ge", "Ge", "Ge", "Ge", "Ge", "Ge", "Ge", "Ge", "Ge", "Ge", "Ge", "Ge", "Ge", "Ge", "Ge", "Ge", "Ge", "Ge", "Ge", "Ge", "Ge", "Ge", "Ge", "Ge", "Ge", "Ge", "Ge", "Ge", "Ge", "Ge", "Ge", "Ge", "Ge", "Ge", "Ge", "Ge", "Ge", "Ge", "Ge", "Ge", "Ge", "Er", "Er", "As", "Er", "Er", "Er", "As", "As", "Er", "As", "Er", "As", "Er", "As", "Er", "As", "Er", "As", "Er", "As", "Er", "As", "Er", "As", "Er", "As"], "cartesian_positions_angstrom": [[-3.502, 10.963, -14.5], [-0.849, 3.496, -14.718], [-2.241, 7.369, -14.44], [-4.864, 6.307, -14.624], [0.496, 8.199, -14.628], [1.812, 4.409, -14.64], [-0.223, 1.625, -12.712], [-1.476, 5.311, -12.678], [1.135, 6.258, -12.654], [-5.643, 8.127, -12.425], [-4.254, 4.49, -12.25], [-2.054, 8.53, -12.147], [-4.066, 9.918, -12.15], [-2.453, 2.86, -11.682], [-0.021, 5.487, -10.177], [-6.013, 7.216, -10.162], [-4.084, 5.677, -10.078], [-2.001, 7.06, -10.084], [-4.015, 11.385, -10.069], [1.868, 7.007, -9.816], [-6.037, 8.534, -8.057], [-0.016, 4.269, -8.035], [-4.003, 4.262, -8.047], [-1.994, 8.502, -8.061], [-3.998, 9.934, -8.049], [-1.992, 2.859, -7.937], [-2.007, 7.095, -6.02], [-6.02, 7.095, -6.02], [2.007, 7.095, -6.02], [-4.013, 5.676, -6.02], [-8.027, 5.676, -6.02], [0.0, 5.676, -6.02], [-4.013, 4.257, -4.013], [-4.013, 9.932, -4.013], [0.0, 4.257, -4.013], [-2.007, 8.514, -4.013], [-6.02, 8.514, -4.013], [-2.007, 2.838, -4.013], [-2.007, 7.095, -2.007], [-6.02, 7.095, -2.007], [2.007, 7.095, -2.007], [-4.013, 5.676, -2.007], [-8.027, 5.676, -2.007], [0.0, 5.676, -2.007], [-4.013, 4.257, 0.0], [-4.013, 9.932, 0.0], [0.0, 4.257, 0.0], [-2.007, 8.514, 0.0], [-6.02, 8.514, 0.0], [-2.007, 2.838, 0.0], [-2.007, 7.095, 2.007], [-6.02, 7.095, 2.007], [2.007, 7.095, 2.007], [-4.013, 5.676, 2.007], [-8.027, 5.676, 2.007], [0.0, 5.676, 2.007], [-4.013, 4.257, 4.013], [-4.013, 9.932, 4.013], [0.0, 4.257, 4.013], [-2.007, 8.514, 4.013], [-6.02, 8.514, 4.013], [-2.007, 2.838, 4.013], [-2.007, 7.095, 6.02], [-6.02, 7.095, 6.02], [2.007, 7.095, 6.02], [-4.013, 5.676, 6.02], [-8.027, 5.676, 6.02], [0.0, 5.676, 6.02], [-4.0, 9.903, 7.99], [1.988, 2.867, 7.99], [-4.016, 4.262, 8.039], [-2.008, 2.831, 8.041], [-0.018, 4.29, 8.089], [-1.994, 8.481, 8.088], [-4.025, 11.34, 9.956], [-6.016, 7.101, 9.955], [-4.033, 5.594, 10.116], [-1.994, 1.497, 10.117], [0.014, 5.694, 10.172], [-2.032, 7.078, 10.172], [1.703, 2.822, 11.979], [-3.723, 9.944, 11.983], [-2.018, 2.736, 12.309], [-4.014, 4.356, 12.307], [-0.198, 4.426, 12.373], [-1.821, 8.339, 12.376], [-7.031, 6.383, 13.398], [-4.241, 7.116, 13.532], [2.215, 5.654, 13.532], [-5.029, 9.227, 15.413], [0.269, 2.567, 15.464], [-2.305, 10.21, 15.478], [-1.017, 6.387, 15.596], [1.576, 7.347, 15.584], [-3.611, 5.43, 15.585], [2.328, 5.422, 17.534], [-0.344, 4.463, 17.514], [-3.023, 3.547, 17.575], [-1.689, 8.303, 17.514], [-4.366, 7.353, 17.533], [-7.039, 6.391, 17.502], [-1.012, 6.385, 19.602], [-3.695, 5.461, 19.61], [-2.359, 10.184, 19.592], [-5.03, 9.238, 19.616], [0.321, 2.591, 19.597], [1.66, 7.308, 19.625], [-4.347, 7.331, 21.612], [-7.028, 6.395, 21.671], [2.329, 5.438, 21.657], [-0.35, 4.469, 21.657], [-3.042, 3.547, 21.608], [-1.691, 8.287, 21.627]]}}], "notes_on_the_results": {"notes": ["the chemical potentials given are in the middle of the range that the two crystals allow; the search could add or remove atoms at those, as if from a reservoir, and the interface energy includes what that gained; had the two crystals been their only source, with pure elements left over, the same cells would give about 2.3 J/m², or less if those elements reacted in turn", "at hole barriers under 0.02 eV the Fermi level is inside r²SCAN's own valence band, whose holes may hold the barrier up", "in 1 of its 2 cells the two crystals have mixed, so the interface isn't abrupt: the barrier there is that of the mixed layer found, and not of the contact's own crystal and face, and the interface energy includes the heat of that reaction, as far as this thin cell and short search let it go"]}, "run_times": ["structure search with the learned potential PET-MAD, 3 runs (75 to 119 atoms): 338 to 498 s each on 16 vCPUs (AMD EPYC, Intel Xeon).", "r²SCAN relaxation in our DFT code, 2 runs (75 to 113 atoms): 75 to 149 s each on 16 vCPUs (AMD EPYC, Intel Xeon).", "r²SCAN single point in our DFT code (75 atoms): 212 s on 16 vCPUs (AMD EPYC).", "r²SCAN single point in our DFT code (113 atoms): 165 s on 16 vCPUs (AMD EPYC)."]}